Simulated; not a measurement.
{"material": "amorphous SiO₂/largely crystalline HfO₂ with an oxide layer of 50% C and 50% Sr", "family": "dipole layers between amorphous silica and largely crystalline hafnia", "design": {"dopant": "C", "codopant": "Sr", "share": 50}, "added_cations_1e14_per_cm2": {"C": 3.63, "Sr": 3.63}, "method": "Learned potentials made this structure. NEP89 quenched the two films, and PET-MAD relaxed them, and then, with every mass set to 25 u, melted the middle of the stack at 5000 K, held it at 3200 K for 4.5 ps, cooled it to 1400 K in 9 ps and then to 100 K, and relaxed it. r²SCAN at 500 eV (PAW, Γ point, dipole correction) then relaxed it for up to 12 steps, towards 0.12 eV/Å. Atoms tagged 0 stayed where the potentials put them, and those tagged 2 moved as one body. The undoped stacks' and crystalline oxides' values were calculated beforehand in the DFT code, with the same PAW files. A threshold shift is the vacuum step of a blank, which is the same stack with a layer of HfO₂, less this stack's. In trials with C alone, no chain of bonds joined the silica to the hafnia in 12 of 16 cells. The shift of such a cell is that of two separate faces with the oxide between them, and not of a bonded gate stack. About half of the carbon was free CO₂.", "check_against_measurements": "This method missed its check: for six elements, differences between mean shifts were 0.32 V off, where 0.25 was allowed and predicting no change gives 0.44. That supports a large change's direction, and not its size. The other quantities are unchecked. No measured shift was compared for C. Measured with Sr alone, in other stacks: the most negative of five caps of unknown dose (Kirsch et al., Applied Physics Letters, 2008), whose shifts were 0.25 to 0.6 V in size (Sivasubramani et al., VLSI Symposium 2007).", "limits": "There is no silicon channel, gate metal or fixed charge, and the layer was put at the interface by hand. The potentials have no explicit long-range electrostatics. PET-MAD's energies favour large dipoles more than r²SCAN's do, so it probably exaggerates differences between layers. The slab's free faces can set its gap. The melt's height is fixed by an assumed volume for each oxide, which the added thickness mostly repeats.", "note": "This is one small glass. Its step scatters from glass to glass by 0.6 to 1.2 V, depending on the layer, so only the mean of many is a prediction. A state's shares are as the DFT code divides it among the atoms, and another division would give other shares.", "zero_of_the_shifts": "The blank only adds HfO₂ to HfO₂, which should shift nothing, yet its vacuum step lies 0.26 ± 0.05 V from that of the stack with no layer, for an unknown cause. So the zero of these shifts is unsure by about that much, and those from the blank were mostly more negative than the measured ones.", "threshold_shift_of_all_cells_V": {"mean": -0.908, "standard_error": 0.102, "cells": 125, "mean_from_the_stack_with_no_layer": -0.639}, "r2SCAN": {"vacuum_step_hafnia_less_silica_eV": 0.004, "slab_gap_eV": 3.784, "highest_filled_state_shares": {"O": 0.94, "Si": 0.0, "Hf": 0.06, "Sr": 0.0, "C": 0.0}, "lowest_empty_state_shares": {"O": 0.46, "Si": 0.01, "Hf": 0.5, "Sr": 0.02, "C": 0.01}, "threshold_shift_V": -1.095, "largest_force_left_eV_per_angstrom": 0.188, "dopants": {"C": {"effective_coordination_number": 2.48, "oxygen_bond_angstrom": 1.223, "share_of_its_oxygens_on_Si": 0.0, "share_of_its_oxygens_on_Hf": 0.4}, "Sr": {"effective_coordination_number": 5.11, "oxygen_bond_angstrom": 2.505, "share_of_its_oxygens_on_Si": 0.0, "share_of_its_oxygens_on_Hf": 0.86}}, "Si_O_Si_bridges": 47, "oxygens_on_one_Si": 2, "O_O_bonds": 0}, "structure_from_the_learned_potentials": {"cell_angstrom": [10.5, 10.5, 30.0], "elements": "O O O Si O O Si Si O O O O O O Si O O Si Si O O O Si O O Si Si Si Si O O O Si Si O O O O O O O O O Si O Si O O O O O O Si Si Si O Si O Si O Si O O Si O Si Si O O O O O O O Hf Hf O O O Hf O O O Hf O Hf Hf O O O O Hf O Hf O O Hf O Hf O Hf O O Hf O Hf O O O O O O Hf O O O O Hf Hf Hf O O O O O Hf O Hf O O O Hf Hf Hf O O Hf O Hf O O O O O O Sr Sr C O C O Sr O O C O O O O C O O O Sr", "tags": "01010100010011000111100111110000001010000111001100110011100000001111001121211112211112222111111121111222212212222111221122211112121121122122112111111111111111111111", "positions_angstrom": [[1.491, 1.993, 8.926], [2.318, 4.183, 10.53], [9.067, 2.102, 5.42], [4.835, 9.038, 11.615], [9.126, 8.83, 7.578], [2.567, 6.06, 12.404], [10.117, 4.784, 8.302], [3.852, 3.66, 6.589], [1.049, 8.034, 7.644], [5.142, 8.078, 10.364], [8.272, 7.332, 5.577], [5.706, 0.946, 8.147], [7.409, 2.151, 9.86], [0.324, 10.124, 9.138], [5.2, 6.271, 7.204], [8.322, 10.027, 5.382], [3.523, 3.583, 8.149], [0.721, 0.961, 9.922], [2.136, 4.496, 12.135], [0.524, 4.371, 12.354], [8.789, 8.873, 11.875], [2.605, 4.09, 5.677], [10.39, 8.672, 8.58], [1.716, 0.623, 11.162], [9.279, 6.261, 11.862], [8.472, 2.118, 11.093], [7.596, 9.93, 11.546], [9.73, 4.736, 11.468], [1.323, 4.971, 6.051], [8.034, 4.657, 5.774], [4.728, 7.453, 6.198], [4.507, 6.543, 8.651], [7.152, 0.854, 8.898], [3.943, 8.838, 6.494], [2.583, 7.676, 10.217], [4.949, 4.838, 6.499], [10.077, 4.712, 9.89], [9.481, 3.463, 7.598], [6.614, 1.457, 5.701], [8.233, 0.871, 7.679], [0.058, 4.29, 5.312], [7.326, 10.077, 9.931], [3.564, 1.063, 12.993], [3.913, 7.869, 9.296], [1.112, 4.947, 7.679], [1.286, 8.006, 6.032], [9.917, 1.679, 10.531], [3.718, 2.166, 10.412], [4.82, 10.1, 6.067], [6.773, 6.34, 7.465], [8.595, 3.595, 11.767], [10.039, 7.737, 9.842], [9.26, 3.594, 5.981], [5.319, 1.043, 6.557], [2.732, 3.018, 9.441], [3.633, 8.381, 12.539], [3.291, 0.974, 11.422], [9.29, 6.03, 7.662], [9.034, 8.709, 5.953], [0.013, 8.662, 5.304], [8.076, 6.075, 6.581], [2.578, 8.879, 5.643], [1.52, 6.485, 5.554], [8.101, 0.973, 6.056], [6.251, 9.382, 12.353], [2.377, 7.556, 11.826], [9.866, 7.731, 11.442], [0.835, 8.005, 12.131], [3.565, 8.89, 8.073], [4.25, 2.17, 6.161], [4.234, 10.302, 10.854], [7.969, 0.919, 12.098], [6.918, 5.365, 23.99], [7.984, 5.527, 19.024], [4.206, 5.602, 24.09], [1.032, 9.265, 19.142], [6.911, 5.259, 10.079], [1.966, 1.68, 15.868], [4.718, 5.988, 19.55], [4.323, 1.699, 24.129], [8.23, 0.25, 24.132], [9.234, 3.142, 19.983], [10.43, 5.667, 18.918], [0.356, 1.784, 19.869], [8.143, 1.467, 21.784], [6.988, 7.292, 23.303], [1.424, 3.558, 22.52], [5.285, 7.315, 24.523], [0.004, 3.482, 24.109], [2.901, 3.716, 13.316], [5.723, 5.229, 16.942], [9.25, 4.149, 18.209], [9.655, 8.473, 18.978], [3.384, 2.192, 14.645], [6.124, 3.506, 20.575], [2.124, 2.803, 20.423], [9.581, 9.072, 23.925], [5.985, 8.332, 17.865], [3.97, 4.162, 20.054], [0.641, 7.32, 20.758], [7.861, 9.485, 18.742], [8.047, 8.05, 24.696], [8.334, 6.175, 22.159], [9.197, 5.102, 23.683], [5.714, 1.949, 22.696], [2.442, 2.617, 17.658], [2.737, 2.108, 23.048], [4.917, 5.389, 22.275], [9.122, 0.698, 19.081], [2.352, 5.014, 23.527], [3.001, 10.491, 24.289], [8.506, 9.006, 22.214], [6.408, 3.87, 22.541], [7.946, 9.941, 16.853], [3.346, 9.585, 21.977], [7.346, 2.878, 18.032], [10.28, 6.762, 24.169], [4.196, 8.929, 23.759], [1.83, 6.216, 19.287], [7.507, 1.99, 19.878], [4.654, 3.649, 24.604], [5.514, 0.01, 24.249], [8.041, 3.289, 23.588], [7.093, 3.307, 15.304], [2.061, 6.814, 17.01], [6.26, 6.444, 18.468], [1.294, 8.928, 16.963], [9.408, 1.794, 23.466], [2.488, 5.334, 20.974], [0.229, 0.344, 24.077], [2.681, 4.55, 18.462], [5.656, 3.172, 16.851], [6.85, 0.109, 22.624], [9.143, 6.817, 20.281], [0.424, 2.934, 18.006], [2.9, 7.342, 23.985], [1.71, 0.212, 22.556], [0.863, 10.417, 20.721], [1.316, 6.82, 22.778], [5.821, 8.763, 22.356], [0.277, 1.912, 21.987], [0.051, 5.082, 22.136], [0.858, 8.788, 22.892], [8.92, 4.224, 16.2], [9.048, 2.256, 15.16], [4.744, 8.829, 20.164], [10.184, 0.631, 16.503], [7.976, 7.06, 14.821], [3.207, 8.367, 15.91], [6.226, 5.221, 11.008], [1.558, 0.718, 18.446], [3.777, 5.905, 15.426], [4.385, 2.674, 18.507], [6.591, 0.152, 19.975], [2.197, 8.056, 16.623], [5.002, 1.53, 15.7], [2.602, 8.121, 19.25], [6.831, 7.295, 14.778], [9.106, 6.857, 14.874], [8.361, 3.229, 15.521], [3.648, 3.648, 16.111], [7.351, 7.759, 19.891], [5.55, 5.186, 11.954], [5.793, 9.7, 15.85]]}, "structure_after_r2SCAN": {"cell_angstrom": [10.5, 10.5, 30.0], "elements": "O O O Si O O Si Si O O O O O O Si O O Si Si O O O Si O O Si Si Si Si O O O Si Si O O O O O O O O O Si O Si O O O O O O Si Si Si O Si O Si O Si O O Si O Si Si O O O O O O O Hf Hf O O O Hf O O O Hf O Hf Hf O O O O Hf O Hf O O Hf O Hf O Hf O O Hf O Hf O O O O O O Hf O O O O Hf Hf Hf O O O O O Hf O Hf O O O Hf Hf Hf O O Hf O Hf O O O O O O Sr Sr C O C O Sr O O C O O O O C O O O Sr", "tags": "01010100010011000111100111110000001010000111001100110011100000001111001121211112211112222111111121111222212212222111221122211112121121122122112111111111111111111111", "positions_angstrom": [[1.491, 1.993, 8.926], [2.211, 4.337, 10.321], [9.067, 2.102, 5.42], [4.775, 9.129, 11.564], [9.126, 8.83, 7.578], [2.456, 6.152, 12.314], [10.117, 4.784, 8.302], [3.852, 3.66, 6.589], [1.049, 8.034, 7.644], [5.108, 8.129, 10.351], [8.272, 7.332, 5.577], [5.706, 0.946, 8.147], [7.407, 2.154, 9.842], [0.328, 10.119, 9.158], [5.2, 6.271, 7.204], [8.322, 10.027, 5.382], [3.523, 3.583, 8.149], [0.721, 0.968, 9.934], [2.07, 4.605, 11.928], [0.495, 4.4, 12.274], [8.718, 8.887, 11.863], [2.605, 4.09, 5.677], [10.39, 8.672, 8.58], [1.724, 0.662, 11.176], [9.251, 6.298, 11.865], [8.458, 2.141, 11.085], [7.556, 9.96, 11.53], [9.664, 4.771, 11.456], [1.323, 4.971, 6.051], [8.034, 4.657, 5.774], [4.728, 7.453, 6.198], [4.507, 6.543, 8.651], [7.152, 0.854, 8.898], [3.943, 8.838, 6.494], [2.543, 7.719, 10.167], [4.949, 4.838, 6.499], [9.999, 4.746, 9.876], [9.481, 3.463, 7.598], [6.614, 1.457, 5.701], [8.233, 0.871, 7.679], [0.058, 4.29, 5.312], [7.306, 10.078, 9.918], [3.664, 1.049, 12.973], [3.897, 7.866, 9.285], [1.112, 4.947, 7.679], [1.286, 8.006, 6.032], [9.907, 1.678, 10.54], [3.657, 2.285, 10.452], [4.82, 10.1, 6.067], [6.773, 6.34, 7.465], [8.55, 3.621, 11.727], [9.99, 7.745, 9.829], [9.26, 3.594, 5.981], [5.319, 1.043, 6.557], [2.691, 3.063, 9.417], [3.558, 8.492, 12.465], [3.3, 1.041, 11.422], [9.29, 6.03, 7.662], [9.034, 8.709, 5.953], [0.013, 8.662, 5.304], [8.076, 6.075, 6.581], [2.578, 8.879, 5.643], [1.52, 6.485, 5.554], [8.101, 0.973, 6.056], [6.184, 9.472, 12.332], [2.306, 7.663, 11.776], [9.815, 7.766, 11.43], [0.775, 8.126, 12.074], [3.565, 8.89, 8.073], [4.25, 2.17, 6.161], [4.234, 10.396, 10.761], [7.943, 0.94, 12.09], [6.652, 5.845, 23.437], [7.68, 6.157, 18.471], [3.94, 6.082, 23.537], [0.717, 9.949, 18.528], [6.601, 5.435, 10.598], [1.752, 2.183, 15.526], [4.591, 6.776, 19.029], [4.056, 2.179, 23.577], [7.964, 0.73, 23.579], [8.941, 3.727, 19.463], [10.092, 6.246, 18.435], [0.061, 2.4, 19.36], [7.865, 1.959, 21.219], [6.721, 7.772, 22.751], [1.157, 4.038, 21.968], [5.018, 7.795, 23.97], [-0.263, 3.962, 23.556], [2.961, 3.709, 12.864], [5.39, 5.834, 16.478], [8.954, 4.753, 17.703], [9.38, 9.067, 18.429], [3.28, 2.469, 14.415], [5.91, 4.108, 20.032], [1.752, 3.531, 19.866], [9.314, 9.552, 23.372], [5.779, 9.014, 17.175], [3.809, 5.037, 19.574], [0.289, 7.87, 20.251], [7.633, 10.108, 18.109], [7.78, 8.53, 24.144], [8.067, 6.655, 21.606], [8.93, 5.582, 23.131], [5.447, 2.429, 22.144], [2.195, 3.28, 17.292], [2.47, 2.588, 22.495], [4.65, 5.869, 21.722], [8.879, 1.297, 18.497], [2.085, 5.494, 22.974], [2.734, 10.971, 23.736], [8.239, 9.486, 21.662], [6.142, 4.35, 21.989], [7.872, 10.525, 16.212], [3.078, 10.081, 21.419], [7.126, 3.46, 17.51], [10.013, 7.242, 23.617], [3.929, 9.409, 23.206], [1.444, 6.904, 18.772], [7.236, 2.555, 19.357], [4.387, 4.129, 24.052], [5.248, 0.49, 23.697], [7.775, 3.769, 23.035], [6.766, 3.976, 14.8], [1.372, 7.534, 16.542], [6.072, 7.151, 17.834], [0.84, 9.708, 16.359], [9.141, 2.274, 22.914], [2.31, 6.155, 20.427], [-0.038, 0.824, 23.524], [2.472, 5.345, 17.906], [5.416, 3.785, 16.45], [6.584, 0.589, 22.071], [8.821, 7.445, 19.758], [0.158, 3.611, 17.466], [2.633, 7.822, 23.432], [1.443, 0.692, 22.003], [0.588, 11.0, 20.163], [1.049, 7.3, 22.225], [5.554, 9.243, 21.804], [-0.005, 2.42, 21.441], [-0.186, 5.565, 21.592], [0.591, 9.268, 22.34], [8.579, 4.943, 15.68], [8.763, 3.016, 14.577], [4.466, 9.428, 19.572], [9.927, 1.386, 15.932], [8.414, 7.755, 14.701], [2.529, 8.842, 15.168], [6.051, 5.683, 11.587], [1.328, 1.406, 17.977], [3.277, 6.444, 15.387], [4.138, 3.431, 18.12], [6.314, 0.745, 19.314], [1.592, 8.709, 16.002], [4.899, 1.994, 15.502], [2.264, 8.794, 18.663], [7.25, 7.78, 14.766], [9.563, 7.744, 14.607], [8.039, 3.948, 14.989], [3.419, 4.109, 15.66], [7.063, 8.428, 19.287], [5.497, 5.945, 12.579], [5.836, 10.293, 15.115]]}, "run_times": ["melt and quench of 2 cells with the learned potential PET-MAD, 64 runs (164 atoms): 3,120 to 6,365 s each on 4 vCPUs (AMD EPYC, Intel Xeon).", "r²SCAN relaxation, 126 runs (164 atoms): 110 to 1,113 s each on 16 vCPUs (AMD EPYC, Intel Xeon).", "HSE06 single point, 4 runs (164 atoms): 417 to 576 s each on 16 vCPUs (AMD EPYC)."]}